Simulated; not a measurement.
{"formula": "GdCu2O4", "space_group": "C2/c", "property": "surface energy and band edges", "of": {"face": "(1 1 -1)", "terminations": ["O, with O at 0.87 Å and 3 Cu at 1.05 Å beneath it as cut", "O, with GdO at 0.27 Å beneath it as cut"]}, "method": {"name": "r²SCAN on a slab", "program": "dft", "known_error": "Magnets with a gap are untested, and on ten faces of other crystals ionisation energies were on average 0.8 eV too low in r²SCAN and 0.4 eV off in HSE06, and up to 1.7 and 1.1 too low."}, "notes": ["Those differ slightly, which adds to the error of any difference between the runs, and can by itself fail a check.", "The slab was started in the crystal's magnetic order, and no other was tried at the face.", "The band edges given are the crystal's own.", "The surface stress is rough: in our test on one face of a metal, it went from 0.8 to 1.9 N/m with the mesh and the thickness.", "The moments are sizes, for each element's outermost atoms, however deep those lie. Each is within a sphere whose radius is about 0.4 of its atom's shortest bond, so a change in that bond at the face changes the value by that alone.", "The cut breaks 12.5 Gd–O (2.40 to 2.43 Å) and 6.3 Cu–O (1.84 to 1.86 Å) bonds per nm², for the two new faces together.", "The slab's two sides differ, so its energy and stress are their means, and any pair of numbers is in the order of the terminations.", "The slab's atoms weren't shaken in DFT, so any distortion that orders the orbitals at the face may have been missed. In our tests with a U on six faces whose ions have a choice of orbitals, shaking lowered two surface energies, by 12 and 23%.", "The slab is bare and stoichiometric. A learned potential (PET-OMat, with Tb for Gd) chose its cut and starting positions, from which r²SCAN relaxed it, with its middle held. A reconstruction may have been missed.", "The remaining notes are on the crystal's structure and ground state.", "r²SCAN can choose the wrong magnetic order, or give one to a crystal that really has none."], "caution": "Some of these results are doubtful; see the notes after them.", "values": {"mean_surface_energy_J_per_m2": 1.52, "ionisation_energy_eV": [6.81, 4.81], "electron_affinity_eV": [6.4, 4.39], "work_function_eV": [6.49, 4.49], "mean_tensile_surface_stress_averaged_over_directions_N_per_m": 0.8, "outer_atoms_move_out_from_slab_middle_A": [{"O": -0.13}, {"O": -0.1}], "moment_within_spheres_of_topmost_atoms_μB": [{"Cu": {"least": 0, "greatest": 0.49}, "Gd": 6.87}, {"Cu": 0.53, "Gd": 6.82}], "their_moment_within_spheres_in_the_crystal_μB": [{"Cu": {"least": 0.02, "greatest": 0.57}, "Gd": 6.89}, {"Cu": 0.57, "Gd": 6.89}]}, "structure": {"cell": {"a": 7.926, "b": 9.613, "c": 5.656, "beta": 133.74}, "sites": [["Gd", "4e", 0, 0.3754, 0.25], ["Cu", "4a", 0, 0, 0], ["Cu", "4c", 0.25, 0.25, 0], ["O", "8f", 0.1526, 0.178, 0.1901], ["O", "8f", 0.2145, 0.4244, 0.1019]], "relaxed_in": "r²SCAN", "starting_structure": "a calculated one from the Materials Project", "slab": {"atoms": 70, "thickness_A": 24.4, "surface_cell": {"a": 5.73, "b": 6.23, "gamma": 116.5}}}, "ground_state": {"method": "r²SCAN", "program": "dft", "energy_above_hull_meV_per_atom": 0, "magnetic_order": "antiferromagnetic"}, "notes_on_the_results": {"notes": ["The slab has next to no gap. That may be because its faces have states of their own or charge passes between them, but also because its d or f electrons have filled other orbitals than in the crystal, so all its values are doubtful.", "A calculation of the band edges in HSE06 failed.", "The remaining notes are on the crystal's structure and ground state.", "Without a U, the gap in r²SCAN of a compound with moments on an open d shell can be several times too narrow."]}, "run_times": {"this_property": ["The learned potential PET-OMat, first guess at the structure, which DFT may not use (14 atoms): 14 s on 4 vCPUs (AMD EPYC).", "The learned potential PET-OMat, screening and relaxations of candidate slabs, 3 runs (at most 96 atoms): from 2.4 min to 5.8 min (both of those: 1 face) on 16 vCPUs, summing to 14 min.", "r²SCAN single point, 18 runs (spin-polarised): from 31 s (14 atoms, 175 k-points) to 18 min (112 atoms, 15 k-points, cell with vacuum) on 16 vCPUs, summing to 88 min.", "r²SCAN single point, 3 runs (70 atoms, 90 k-points, spin-polarised, cell with vacuum): 8.1 to 13 min each on 32 vCPUs (AMD EPYC), summing to 30 min.", "r²SCAN relaxation in a fixed cell, 7 runs (spin-polarised, cell with vacuum): from 2.1 min (42 atoms, 16 k-points, 6 steps) to 11 min (112 atoms, 12 k-points, 5 steps) on 16 vCPUs (AMD EPYC), summing to 46 min.", "r²SCAN single point with band energies, 3 runs (spin-polarised): from 40 s (14 atoms, 5×5×5 k-mesh, bands at 1 k-point) to 14 min (112 atoms, 15 k-points, bands at 17 k-points, cell with vacuum) on 16 vCPUs (AMD EPYC), summing to 27 min.", "r²SCAN single point with band energies (14 atoms, 48 k-points, bands at 1 k-point, spin-polarised): 31 s on 4 vCPUs (AMD EPYC).", "r²SCAN single point with band energies (70 atoms, 90 k-points, bands at 29 k-points, spin-polarised, cell with vacuum): 8.8 min on 32 vCPUs (AMD EPYC).", "HSE06 single point with band energies (14 atoms, 48 k-points, bands at 3 k-points, spin-polarised): 85 s on 16 vCPUs (AMD EPYC).", "HSE06 single point, with its SCF unconverged, 2 runs (70 atoms, 6 k-points, spin-polarised, cell with vacuum): 23 to 25 min each on 32 vCPUs (AMD EPYC).", "HSE06 single point, with its SCF unconverged (42 atoms, 16 k-points, spin-polarised, cell with vacuum): 13 min on 16 vCPUs (AMD EPYC).", "HSE06 single point, 2 runs (70 atoms, 6 k-points, spin-polarised, cell with vacuum): 1.9 h each on 32 vCPUs (AMD EPYC).", "r²SCAN single point (70 atoms, 90 k-points, spin-polarised, cell with vacuum): 48 min on 32 vCPUs (AMD EPYC).", "HSE06 single point, unfinished (42 atoms, 16 k-points, spin-polarised, cell with vacuum): 20 h on 16 vCPUs (AMD EPYC).", "r²SCAN relaxation in a fixed cell, 2 runs (84 atoms, spin-polarised, cell with vacuum, 7 steps): 6.6 min (12 k-points) and 11 min (24 k-points) on 16 vCPUs (AMD EPYC).", "r²SCAN relaxation in a fixed cell (140 atoms, 24 k-points, spin-polarised, cell with vacuum, 4 steps): 11 min on 32 vCPUs (AMD EPYC).", "r²SCAN single point, 3 runs (spin-polarised): from 1.9 min (84 atoms, 8 k-points, cell with vacuum) to 12 min (84 atoms, 54 k-points, cell with vacuum) on 16 vCPUs (AMD EPYC), summing to 21 min.", "r²SCAN single point (140 atoms, 54 k-points, spin-polarised, cell with vacuum): 24 min on 32 vCPUs (Intel Xeon).", "HSE06 single point (84 atoms, 8 k-points, spin-polarised, cell with vacuum): 15 min on 32 vCPUs (AMD EPYC).", "Together these used 599 vCPU-hours.", "These runs were for 6 cuts of its faces together."]}}